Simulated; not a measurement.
{"formula": "BaCuOsO5", "space_group": "C2/c", "property": "Bader charges", "method": {"name": "r²SCAN+U (U = 3 eV on Cu), with Bader's analysis of the density", "program": "our DFT code", "known_error": "In our tests on over 100 crystals, our DFT code's and VASP's mean charges of an element differed by 0.01 e in the median, and by about 0.3 e at most, in perchlorates, where our DFT code's match a calculation with all the electrons."}, "notes": ["A Bader charge is not an oxidation state: in a salt it's usually smaller, and in an alloy it also counts how the atoms share the space.", "Our own script averages the atoms' charges, and gives any maximum of the density on a bond between two like atoms of a non-metal or metalloid to those atoms.", "Electrons between the atoms, as in an electride, count as an atom's unless the density has a maximum there.", "The values leave out spin–orbit coupling.", "The remaining notes are on the crystal's structure and ground state.", "r²SCAN+U can choose the wrong magnetic order, or give one to a crystal that really has none."], "caution": "The crystal's structure or ground state is in some doubt; see the notes after the results.", "structure": {"cell": {"a": 6.621, "b": 9.526, "c": 7.311, "beta": 107.98}, "sites": [["Ba", "4e", 0, 0.3395, 0.25], ["Cu", "4e", 0, 0.6859, 0.25], ["Os", "4a", 0, 0, 0], ["O", "4e", 0, 0.0527, 0.25], ["O", "8f", 0.0888, 0.1815, 0.585], ["O", "8f", 0.2144, 0.4395, 0.9371]], "relaxed_in": "r²SCAN+U (U = 3 eV on Cu)", "starting_structure": "a calculated one from the Alexandria database"}, "values": {"mean_charges_e": {"Ba": 1.65, "Cu": 0.92, "Os": 2.69, "O": -1.05}, "mean_basin_volumes_Å3": {"Ba": 22.6, "Cu": 12.8, "Os": 9.6, "O": 12.9}}, "ground_state": {"method": "r²SCAN+U", "program": "our DFT code", "energy_above_hull_meV_per_atom": 51, "magnetic_order": "antiferromagnetic"}, "notes_on_the_results": {"notes": ["The remaining notes are on the crystal's structure and ground state.", "The crystal comes out as a metal with its U, which suits insulators: a U favours moments, and an order of charges or orbitals that would open a gap can be missed.", "Spin–orbit coupling takes the ground state's density of states at the Fermi level from 0.22 to 0.34 per eV per atom."]}, "run_times": {"this_property": ["Our DFT code, r²SCAN+U single point with Bader charges (32 atoms, 240 k-points, spin-polarised): 2.8 min on 16 vCPUs (Intel Xeon)."]}}